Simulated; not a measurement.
{"material": "amorphous Ga₂₄Sb₁₂Se₆₄", "family": "infrared chalcogenide glasses", "design": {"base": "Se", "second": "Ga", "second_percent": 24, "third": "Sb", "third_percent": 12, "fourth": null, "fourth_percent": 0}, "nominal_atomic_percent": {"Ga": 24.0, "Sb": 12.0, "Se": 64.0}, "method": "One cell of this glass. A learned potential (a NEP) made a melt of about 100 atoms at 1400 K. The DFT code then cooled it on r²SCAN+rVV10's own forces, from 1200 to 300 K at 14 K/ps under 0.3 GPa, at Γ, with large-core PAW datasets, a cutoff of 300 eV, a smearing of 0.15 eV, steps of 10 fs and a loose convergence of the electrons. It then relaxed the atoms and the volume at 0 K, with its usual datasets. One cell's values scatter about the glass's. The load was chosen to bring six trial glasses near their measured densities when a learned potential cooled them. So fast a quench leaves more disorder than a real glass has, and the composition may really crystallise or unmix. The DFT code calculated the cells in r²SCAN+rVV10 at Γ, without spin. A cell counts as relaxed if no force is over 0.15 eV/Å. A learned potential proposes how the ions follow a strain or a field, and directions in which it slides are pinned. That can leave one cell's modulus a fifth too high. The moduli are Voigt's averages, an upper bound. Neighbours are counted within 0.4 Å of the sum of their covalent radii but not across four-membered rings, and their means are over the atoms. The mean bond length averages each kind of bond's median. The formation energy is from the elements' crystals, in the same build and at the same cutoff but on their own k-meshes, with no correction. The electrons' responses are plain r²SCAN's. ε∞ and the Born charges are by perturbation theory, on a shifted 2×2×2 mesh. The spectrum is the DFT code's, of independent electrons on a 2×2×2 mesh, with the empty bands raised by HSE06's shift. Tauc's line is fitted where α is 100,000 to 400,000 per cm. The index is at 1550 nm, from that spectrum alone. The index leaves out the defects' absorption, below the Tauc gap or under 0.25 eV in r²SCAN. From that cut up to the foot of the range of Tauc's fit, or to 0.2 eV above the cut if that is higher, ε₂ is capped by a curve of Tauc's form, (1 − cut/E)², which is scaled to meet the spectrum there, so that ε₂ falls to zero with no step. That shape is a choice. The cut, and the share of ε₂ that the cap keeps, are the whole glass's. A nearly gapless cell's index can be a fifth from the others'. In plain r²SCAN this cell's gap is 1.21 eV at Γ, but 1.01 eV on the spectrum's mesh, so a gap at Γ overstates its band gap.", "check_against_measurements": "None of these values has been checked against measurements.", "atoms_in_the_cell": {"Ga": 24, "Sb": 12, "Se": 64}, "density_g_per_cm3": 4.84, "youngs_modulus_gpa": null, "mean_coordination": 2.92, "mean_bond_length_angstrom": 2.484, "formation_energy_ev_per_atom": -0.372, "static_dielectric_constant": 18.565, "refractive_index": 2.819, "tauc_gap_ev": 1.606, "bulk_modulus_gpa": null, "shear_modulus_gpa": null, "electronic_dielectric_constant": 8.335, "hse06_gap_between_levels_at_gamma_ev": 1.727, "failures": [], "structure_relaxed_by_dft": {"cubic_cell_side_angstrom": 14.11, "positions_angstrom": {"Ga": [[13.168, 2.491, 0.577], [4.054, 1.064, 10.982], [10.721, 9.327, 6.61], [4.763, 3.611, 3.124], [11.221, 2.825, 13.252], [10.13, 3.597, 9.732], [11.32, 0.895, 3.713], [8.34, 8.802, 0.312], [9.671, 11.748, 2.22], [3.214, 0.443, 8.102], [3.679, 7.355, 10.165], [13.671, 8.192, 5.513], [9.133, 0.388, 11.124], [9.151, 0.275, 0.856], [0.537, 5.632, 9.028], [13.225, 10.329, 12.862], [4.592, 0.557, 4.722], [10.561, 0.531, 7.631], [9.423, 4.742, 5.837], [12.862, 8.293, 9.478], [8.993, 3.948, 2.066], [9.378, 6.327, 8.6], [5.977, 11.844, 3.226], [5.289, 7.921, 13.973]], "Sb": [[6.169, 4.613, 6.759], [2.376, 9.778, 2.353], [5.169, 9.933, 7.214], [10.562, 11.294, 10.612], [5.491, 11.848, 10.652], [2.149, 5.473, 5.088], [3.601, 4.378, 12.292], [1.274, 7.082, 12.715], [7.216, 4.608, 0.17], [0.921, 13.741, 12.2], [1.036, 1.832, 4.631], [11.913, 6.291, 1.554]], "Se": [[9.173, 13.49, 5.98], [7.937, 12.527, 11.713], [2.022, 1.566, 9.836], [5.737, 1.531, 2.929], [7.056, 6.954, 1.32], [10.569, 4.764, 3.679], [5.24, 6.478, 11.947], [8.498, 10.111, 6.05], [12.426, 10.945, 7.054], [8.382, 11.705, 7.765], [0.928, 7.308, 3.714], [7.548, 12.59, 1.428], [8.888, 1.823, 13.103], [0.389, 11.911, 14.041], [10.686, 10.448, 13.131], [2.272, 8.959, 11.242], [2.838, 5.142, 9.7], [13.855, 4.579, 5.648], [8.818, 1.559, 9.032], [3.144, 7.713, 0.92], [13.873, 10.542, 5.236], [1.137, 1.814, 13.619], [13.467, 0.117, 6.361], [3.757, 2.074, 6.389], [13.885, 4.739, 1.27], [3.992, 9.158, 4.301], [2.32, 3.724, 3.089], [11.034, 4.768, 7.713], [6.413, 9.922, 13.449], [8.49, 5.178, 10.445], [4.121, 11.715, 1.504], [2.81, 13.699, 1.558], [10.767, 12.675, 4.372], [6.927, 10.105, 9.226], [5.45, 5.508, 4.409], [13.674, 8.34, 0.045], [3.51, 13.465, 12.591], [5.489, 2.883, 11.439], [4.517, 7.556, 7.94], [10.008, 8.19, 12.768], [0.479, 7.795, 7.831], [10.466, 8.468, 8.96], [6.17, 9.452, 3.408], [11.454, 13.691, 11.223], [5.439, 14.034, 9.172], [12.47, 13.952, 8.883], [11.12, 13.078, 0.795], [0.303, 3.632, 7.74], [2.405, 13.667, 3.944], [7.897, 2.914, 5.87], [12.009, 2.955, 11.017], [11.851, 1.856, 5.945], [7.981, 6.605, 6.568], [9.187, 1.615, 2.845], [13.435, 0.998, 2.594], [4.728, 4.465, 0.846], [13.264, 10.51, 10.441], [5.818, 12.762, 5.377], [3.141, 10.944, 8.611], [13.272, 6.37, 10.914], [10.297, 5.005, 14.083], [9.511, 9.418, 2.349], [11.414, 7.579, 5.219], [2.23, 12.58, 7.182]]}}, "notes_on_the_results": {"why_null": "Values of youngs_modulus_gpa, bulk_modulus_gpa and shear_modulus_gpa that aren't known to be sound are left out."}, "run_times": ["melt and quench on a learned NEP in LAMMPS, and an anneal on PET-MAD-S 1.6, of which only 4 hot melts are used here, 6 runs (100 atoms): 1,305 to 1,489 s each on 4 vCPUs (AMD EPYC).", "r²SCAN+rVV10 dynamics in the DFT code, for one of a quench's four stages, 16 runs (100 atoms): 181 to 305 s each on one H100.", "r²SCAN+rVV10 relaxation, 4 runs (100 atoms): 75 to 209 s each on 8 vCPUs (AMD EPYC, Intel Xeon).", "r²SCAN optical spectrum and HSE06 levels in the DFT code, 4 runs (100 atoms): 204 to 439 s each on 16 vCPUs (Intel Xeon).", "r²SCAN+rVV10 elastic constants in the DFT code, with the ions' moves proposed by the learned potential PET-MAD-S 1.6, 4 runs (100 atoms): 213 to 583 s each on 16 vCPUs (AMD EPYC, Intel Xeon).", "r²SCAN response to a field in the DFT code, 4 runs (100 atoms): 20 to 24 s each on one H100.", "r²SCAN+rVV10 force constants in the DFT code, along moves proposed by the learned potential PET-MAD-S 1.6, 4 runs (100 atoms): 116 to 391 s each on 16 vCPUs (AMD EPYC, Intel Xeon)."]}